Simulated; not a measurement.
{"formula": "Gd2Si4CN6", "space_group": "P2_1/c", "property": "orbital make-up of the electronic states", "method": {"name": "r²SCAN, with Löwdin's projections of the states", "program": "our DFT code", "known_error": "In our tests on 61 crystals, our DFT code and VASP agreed within 0.05 eV on a centre and 1 point on a share nine times in ten, but another choice of orbitals often changes a share by 10 to 60% of itself, and typically moves a centre by 0.1 eV, or by 0.3 for an early metal's d and 0.7 for a metal's p."}, "notes": ["Our DFT code projects the states on free atoms' orbitals, made orthogonal by Löwdin's method, and our own script averages over energy, so counts and shares are approximate.", "A shell's centre is the mean energy of the middle 80% of its filled states, over all its element's atoms, and its marks are the means around their 10% and 90% points. Its count includes its share of the bonds, so a formally empty shell has one too.", "What a shell has below the lowest energy that is counted, as in the 2s bands of N, O and F, is left out, so its count can be short.", "r²SCAN puts Gd's filled 4f states about 3 eV too high, and its empty ones too low.", "Energies are from the valence-band top, and states are counted down to −12 eV. A shell may have gaps between its marks, so its centre is a mean and needn't be a level. Weight in a distant band can pull a mark far out, and the centre too.", "The shares of the highest filled and the lowest empty state are means over any states that are degenerate with them. Those within 0.3 eV can differ, since a flatter band nearby can outweigh that state.", "The rest of the states lies in shells that aren't named, such as most elements' outer s, or in no orbital, as between the atoms. Most metals' empty p shells aren't projected on, so their neighbours' counts and shares take in part of that weight.", "The d shell of Gd is wide enough to take in part of the neighbours' states, so its weight in the filled states can be too high.", "These states are calculated without spin–orbit coupling, which would split Gd 4f.", "The remaining notes are on the crystal's structure and ground state.", "The gap in r²SCAN is typically 20 to 30% too narrow, by our tests.", "r²SCAN can choose the wrong magnetic order, or give one to a crystal that really has none."], "caution": "The crystal's structure or ground state is in some doubt; see the notes after the results.", "values": {"filled_shells": {"Gd 5d": {"electrons_per_atom": 1.3, "centre_eV": -2.65, "lower_mark_eV": -5.7, "upper_mark_eV": -0.8}, "Gd 4f": {"electrons_per_atom": 7.1, "centre_eV": -3.44, "lower_mark_eV": -3.8, "upper_mark_eV": -3.0}, "Si 3p": {"electrons_per_atom": 1.3, "centre_eV": -4.49, "lower_mark_eV": -8.9, "upper_mark_eV": -1.9}, "C 2p": {"electrons_per_atom": 3.8, "centre_eV": -3.0, "lower_mark_eV": -6.9, "upper_mark_eV": -0.8}, "N 2p": {"electrons_per_atom": 4.4, "centre_eV": -2.75, "lower_mark_eV": -6.1, "upper_mark_eV": -0.6}}, "shares_within_0.3_eV_of_the_valence_band_top_percent": {"N 2p": 81, "Gd 5d": 6, "C 2p": 5, "Gd 4f": 2, "Si 3p": 1, "the rest": 4}, "shares_within_0.3_eV_of_the_conduction_band_bottom_percent": {"Gd 4f": 90, "Gd 5d": 6, "Si 3p": 1, "N 2p": 1, "the rest": 2}, "shares_of_the_highest_filled_state_percent": {"N 2p": 84, "Gd 5d": 5, "C 2p": 4, "Gd 4f": 3, "Si 3p": 1, "the rest": 4}, "shares_of_the_lowest_empty_state_percent": {"Gd 4f": 71, "Gd 5d": 16, "Si 3p": 5, "N 2p": 2, "the rest": 6}}, "structure": {"cell": {"a": 5.953, "b": 9.961, "c": 11.951, "beta": 119.62}, "sites": [["Gd", "4e", 0.1612, 0.0882, 0.4212], ["Gd", "4e", 0.1665, 0.0615, 0.9032], ["Si", "4e", 0.1749, 0.2298, 0.6604], ["Si", "4e", 0.3038, 0.7096, 0.8243], ["Si", "4e", 0.3367, 0.7091, 0.5785], ["Si", "4e", 0.4908, 0.5196, 0.2471], ["C", "4e", 0.4767, 0.7076, 0.2441], ["N", "4e", 0.0019, 0.2064, 0.0043], ["N", "4e", 0.0134, 0.2355, 0.2449], ["N", "4e", 0.1971, 0.0565, 0.6395], ["N", "4e", 0.2742, 0.5387, 0.7862], ["N", "4e", 0.439, 0.542, 0.6036], ["N", "4e", 0.4649, 0.7257, 0.989]], "relaxed_in": "r²SCAN", "starting_structure": "a calculated one from the Materials Project"}, "ground_state": {"method": "r²SCAN", "program": "our DFT code", "energy_above_hull_meV_per_atom": 0, "magnetic_order": "antiferromagnetic", "kind_of_order_is_decided_in_this_method": false}, "notes_on_the_results": {"notes": ["The remaining notes are on the crystal's structure and ground state.", "The magnetic order is undecided, since the lowest states are too close to rank with confidence."]}, "run_times": {"this_property": ["Our DFT code, r²SCAN single point with density of states (52 atoms, 45 k-points, 360-point k-mesh for the density of states, spin-polarised): 17 min on 16 vCPUs (AMD EPYC)."]}}